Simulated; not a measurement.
{"formula": "CuZn2AlSe4", "space_group": "I-42m", "property": "vacancy", "of": {"defect": "Al vacancy", "ends_as": "Cu on Al's site beside a vacancy of Cu", "charge": 0}, "method": {"name": "r²SCAN supercell, relaxed in a fixed cell", "program": "dft", "known_error": "In 25 pure metals the vacancy's energy was 0.3 eV from the measured one on average and up to 1.1 eV off, and five vacancies other than O's in compounds with a gap were 0.2 to 1.1 eV too low; no alloy or metallic compound was checked, and of magnetic compounds only two oxides, whose O vacancies were 0.3 and 0.9 eV too high."}, "notes": ["It is in a supercell of 64 atoms that repeats every 11.3 Å.", "In the compound the chemical potential of Al is at most its element's, and wherever it is lower, the vacancy costs less by as much.", "This functional tends to spread holes that may really be localised, with a distortion and a deep level, and no starting structure was made to localise a single one.", "Only the neutral defect was calculated, though in a crystal with a gap a charged one may cost less.", "The remaining notes are on the crystal's structure and ground state.", "r²SCAN puts Cu's and Ag's filled d levels too high, so such a compound's gap is typically 0.6 to 1.1 eV too narrow, and can close."], "caution": "Some of these results are doubtful; see the notes after them.", "structure": {"cell": {"a": 5.633, "c": 11.182}, "sites": [["Cu", "2a", 0, 0, 0], ["Zn", "4d", 0, 0.5, 0.25], ["Al", "2b", 0, 0, 0.5], ["Se", "8i", 0.2485, 0.2485, 0.3781]], "relaxed_in": "r²SCAN", "starting_structure": "a calculated one, made by putting other elements into a structure from the Materials Project or the Crystallography Open Database and relaxing it with the learned potential PET-OMat"}, "values": {"formation_energy_with_its_atom_put_in_its_element_eV": 3.4, "the_same_with_no_atom_moved_eV": 4.65, "element_as": "fcc Al (space group Fm-3m)", "change_of_net_moment_muB": null}, "ground_state": {"method": "r²SCAN", "program": "dft", "energy_above_hull_meV_per_atom": 0, "magnetic_order": "none"}, "notes_on_the_results": {"notes": ["Relaxing moves the nearest atoms: 4 Se by 0.01 Å inwards on average. One Cu atom moves into the empty site and leaves its own, so the defect is an antisite beside a vacancy of Cu. The distances that shorten by 0.4 Å or more, to under 3.6 Å, are 1 Cu–Se from 6.12 to 2.39 Å and 2 Cu–Se from 4.65 to 2.40 Å.", "It has a moment of 1.30 μB. This cell's electrons don't divide between the spins in whole numbers, as a lone defect's would, so its moment is unsure. The crystal's gap in r²SCAN is 1.47 eV, and the vacancy leaves 3.0 holes in the valence band or near it. Electrons or holes crowd the band of so small a cell, and an estimate of that, 0.27 eV, has been taken off the energy. Even so, the vacancy's energy can lie 0.5 eV from a lone one's.", "A learned potential (PET-OMat) gave DFT its first guess, and found no other low minimum by pushing the atoms around this vacancy. Three further starting structures for DFT had a new bond between two of the vacancy's anions, or one anion moved into the empty site. Those gave no clearly lower form. The potential also relaxed nearby atoms of other elements into the empty site. Only its lowest result was a further starting structure for DFT, with one Cu moved in from 4.0 Å away. That led to the lowest form. No run began with a new bond between the anions around the site that the Cu left, which might lower the form with the moved Cu. A form with the site still empty could persist behind a barrier, which wasn't calculated. Such a search can miss a still lower form. Also relaxed: the same site from its first guess, 0.78 eV higher (its largest move is Zn's 0.11 Å); the same site from a starting structure with bonded anions, 1.33 eV higher (its largest move is Se's 0.75 Å and its shortest new contact is Se–Se at 2.46 Å). Part of that comparison is only on the relaxation's coarser k-points."]}, "run_times": {"this_property": ["The learned potential PET-OMat, relaxations of a supercell with a vacancy (63 atoms, 1 defect position): 32 s on 16 vCPUs (AMD EPYC).", "r²SCAN relaxation in a fixed cell, 8 runs (63 atoms, 9 k-points): from 27 s (5 steps) to 2.5 min (15 steps) on 16 vCPUs (AMD EPYC), summing to 9.8 min.", "r²SCAN single point, 10 runs (63 atoms, spin-polarised): from 40 s to 79 s (both of those: 9 k-points) on 16 vCPUs (AMD EPYC), summing to 9.8 min.", "r²SCAN single point, 2 runs (8 atoms): 4 s (72 k-points) and 12 s (128 k-points) on 4 vCPUs (Intel Xeon).", "r²SCAN relaxation in a fixed cell, 2 runs (9 k-points): 2.7 min (63 atoms, 4 steps) and 5.6 min (64 atoms, 5 steps) on 4 vCPUs (Intel Xeon).", "r²SCAN relaxation in a fixed cell (63 atoms, 9 k-points, spin-polarised, 3 steps): 1.9 min on 16 vCPUs (Intel Xeon).", "r²SCAN single point, 5 runs (63 atoms, 9 k-points, spin-polarised): 3.4 to 14 min each on 4 vCPUs (Intel Xeon), summing to 44 min.", "r²SCAN single point (63 atoms, 16 k-points, spin-polarised): 2.2 min on 16 vCPUs (Intel Xeon).", "Together these used 10 vCPU-hours.", "Its runs, timed or not, include those on the perfect crystal, but not any shared ones behind its element's energy.", "Besides those, the learned potential PET-OMat, relaxations with an atom of another element moved into the empty site: 6 min on 16 vCPUs (AMD EPYC), for 64 vacancies at once."]}}